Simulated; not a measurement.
{"formula": "NaBaTaS4", "space_group": "P2_1/c", "property": "electric field gradients and quadrupole couplings", "method": {"name": "r²SCAN+rVV10", "program": "dft", "known_error": "In our tests on 74 crystals, 83 quadrupole couplings of various elements lay typically 10% from the measured ones, and within 25% four times in five, though small ones can be far off."}, "notes": ["The gradients are for atoms at rest. Vzz is the tensor's principal value of largest size. A coupling is the size of eQVzz/h, for the isotope's tabulated quadrupole moment Q (Stone, IAEA, INDC(NDS)-0833, 2021). A site's number counts its element's sites in the structure's order.", "Spin–orbit coupling is left out, which can move the gradients at and beside Ta. In our tests it moved some heavy elements' by next to nothing, and Bi's in Bi₂Se₃ by over half.", "The remaining notes are on the crystal's structure and ground state.", "The gap in r²SCAN+rVV10 is typically 20 to 30% too narrow, by our tests."], "caution": "Some of these results are doubtful; see the notes after them.", "values": {"sites": {"Na": {"Vzz_1e21_V_per_m2": 0.66, "asymmetry": 0.34, "Vzz_axis": "at 79° to its shortest bond (to S)", "isotope": "23Na", "quadrupole_coupling_size_MHz": 1.65, "highest_NQR_line_MHz": 0.84}, "Ba": {"Vzz_1e21_V_per_m2": -5.54, "asymmetry": 0.61, "isotope": "137Ba", "quadrupole_coupling_size_MHz": 31.6, "highest_NQR_line_MHz": 16.7}, "Ta": {"Vzz_1e21_V_per_m2": -5.27, "asymmetry": 0.71, "isotope": "181Ta", "quadrupole_coupling_size_MHz": 404, "highest_NQR_line_MHz": 81.8}, "S1": {"Vzz_1e21_V_per_m2": 1.32, "asymmetry": 0.72, "isotope": "33S", "quadrupole_coupling_size_MHz": 2.21, "highest_NQR_line_MHz": 1.2}, "S2": {"Vzz_1e21_V_per_m2": 0.98, "asymmetry": 0.79, "isotope": "33S", "quadrupole_coupling_size_MHz": 1.64, "highest_NQR_line_MHz": 0.901}, "S3": {"Vzz_1e21_V_per_m2": 0.9, "asymmetry": 0.74, "isotope": "33S", "quadrupole_coupling_size_MHz": 1.51, "highest_NQR_line_MHz": 0.82}, "S4": {"Vzz_1e21_V_per_m2": 1.57, "asymmetry": 0.91, "isotope": "33S", "quadrupole_coupling_size_MHz": 2.64, "highest_NQR_line_MHz": 1.49}}}, "structure": {"cell": {"a": 6.694, "b": 9.445, "c": 12.465, "beta": 110.65}, "sites": [["Na", "4e", 0.2356, 0.1121, 0.4754], ["Ba", "4e", 0.3842, 0.6219, 0.6549], ["Ta", "4e", 0.1141, 0.617, 0.3151], ["S", "4e", 0.1865, 0.074, 0.9313], ["S", "4e", 0.2045, 0.5634, 0.16], ["S", "4e", 0.2392, 0.1607, 0.2391], ["S", "4e", 0.3193, 0.6971, 0.9087]], "relaxed_in": "r²SCAN+rVV10", "starting_structure": "a guess, made by putting other elements into another crystal's structure, and relaxing or resizing it with learned potentials"}, "ground_state": {"method": "r²SCAN+rVV10", "program": "dft", "energy_above_hull_meV_per_atom": 0, "magnetic_order": "none"}, "notes_on_the_results": {"notes": ["Where the asymmetry is near 1, Vzz's sign and axis say little."]}, "run_times": {"this_property": ["r²SCAN+rVV10 single point with electric field gradients (28 atoms, 60 k-points): 19 s on 16 vCPUs (Intel Xeon)."]}}